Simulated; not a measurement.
{"formula": "Cu2InSe3", "space_group": "Cc", "property": "band gap", "method": {"name": "HSE06, without phonons or spin–orbit coupling, but for the values that name the coupling", "program": "dft", "known_error": "In our tests HSE06 closed several narrow gaps, of up to 0.3 eV, and an optical one of 0.75 eV. A zero can also be false where the real crystal has a lower symmetry."}, "notes": ["The calculation keeps the crystal's symmetry, so it could miss a gap that needs orbitals or charges to order, or atoms to pair."], "values": {"band_gap_eV": 0.0, "band_gap_with_spin_orbit_eV": 0.0}, "structure": {"cell": {"a": 6.992, "b": 12.064, "c": 6.933, "beta": 109.48}, "sites": [["Cu", "4a", 0, 0.0812, 0], ["Cu", "4a", 0.0129, 0.2464, 0.5017], ["In", "4a", 0.016, 0.409, 0.0129], ["Se", "4a", 0.3686, 0.0933, 0.1116], ["Se", "4a", 0.3738, 0.2653, 0.6375], ["Se", "4a", 0.4092, 0.4164, 0.1375]], "relaxed_in": "r²SCAN", "starting_structure": "a calculated one from the Open Quantum Materials Database"}, "ground_state": {"method": "r²SCAN", "program": "dft", "energy_above_hull_meV_per_atom": 0, "band_gap_eV": 0.0, "magnetic_order": "none"}, "notes_on_the_results": {"notes": ["When HSE06 is made self-consistent with spin–orbit coupling, there is still no gap."]}, "run_times": {"this_property": ["HSE06 single point with band energies (12 atoms, 4×4×4 k-mesh, bands at 4 k-points): 2.3 min on 16 vCPUs (Intel Xeon).", "HSE06 single point (12 atoms, 4×4×4 k-mesh): 55 s on 16 vCPUs (AMD EPYC).", "r²SCAN+SOC single point with band energies (12 atoms, 5×5×5 k-mesh, with a search for the band edges over many further k-points): 40 s on 16 vCPUs (AMD EPYC).", "HSE06+SOC single point with band energies (12 atoms, 4×4×4 k-mesh, bands at 1 k-point): 3.9 min on 32 vCPUs (AMD EPYC).", "Together these used 3.1 vCPU-hours."]}}